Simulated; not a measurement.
{"formula": "Mg2RhBi", "space_group": "P4/mmm", "property": "electric field gradients and quadrupole couplings", "method": {"name": "r²SCAN", "program": "dft", "known_error": "In our tests on 74 crystals, 83 quadrupole couplings of various elements lay typically 10% from the measured ones, and within 25% four times in five, though small ones can be far off."}, "notes": ["The gradients are for atoms at rest. Vzz is the tensor's principal value of largest size. A coupling is the size of eQVzz/h, for the isotope's tabulated quadrupole moment Q (Stone, IAEA, INDC(NDS)-0833, 2021, and for Bi arXiv:2503.19488). The gradients are calculated with harder PAW data than usual, which can change the gradients at elements other than Bi by about a tenth.", "Spin–orbit coupling is left out, which can move the gradients at and beside Bi. In our tests it moved some heavy elements' by next to nothing, and Bi's in Bi₂Se₃ by over half."], "caution": "Some of these results are doubtful; see the notes after them.", "structure": {"cell": {"a": 3.228, "c": 7.847}, "sites": [["Mg", "2g", 0, 0, 0.1824], ["Rh", "1c", 0.5, 0.5, 0], ["Bi", "1d", 0.5, 0.5, 0.5]], "relaxed_in": "r²SCAN", "starting_structure": "a calculated one from the Alexandria database"}, "values": {"sites": {"Mg": {"Vzz_1e21_V_per_m2": 0.93, "asymmetry": 0.0, "isotope": "25Mg", "quadrupole_coupling_size_MHz": 4.47, "highest_NQR_line_MHz": 1.34}, "Rh": {"Vzz_1e21_V_per_m2": 6.2, "asymmetry": 0.0}, "Bi": {"Vzz_1e21_V_per_m2": -19.7, "asymmetry": 0.0, "Vzz_axis": "along c", "isotope": "209Bi", "quadrupole_coupling_size_MHz": 201, "highest_NQR_line_MHz": 33.4}}}, "ground_state": {"method": "r²SCAN", "program": "dft", "energy_above_hull_meV_per_atom": 94, "magnetic_order": "none"}, "notes_on_the_results": {"notes": ["By Löwdin's projections, Bi's p orbital along the axis of Vzz holds 1.46 electrons, and the two across it 1.14 each on average. These counts move charge from anions to cations, so they compare only between sites with like neighbours, and to about 0.03 electron. In our tests such counts followed large changes of a gradient, but not always those of about 10%.", "At Mg and Rh, a coarser mesh of k-points may change the gradient by up to a quarter, or by 0.04 × 10²¹ V/m² where it is small."]}, "run_times": {"this_property": ["r²SCAN single point with electric field gradients (4 atoms, 12,500 k-points, 800 eV cutoff): 29 s on 16 vCPUs (AMD EPYC).", "r²SCAN single point with electric field gradients (4 atoms, 4,732 k-points, 800 eV cutoff): 40 s on 4 vCPUs (AMD EPYC).", "r²SCAN single point (4 atoms, 2,560 k-points): 14 s on 4 vCPUs (AMD EPYC).", "Together these used 11 vCPU-minutes."]}}